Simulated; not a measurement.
{"fragment": "Ir(hfac)(CO)2", "formula": "IrC7HO4F6", "covered_by": "CH3*, 10 in the cell, or 6.2 a nm²", "abbreviations": {"hfac": "hexafluoroacetylacetonate, C5HO2F6"}, "face": "Ir(111)", "about": "Part of a network of reactions for the thermal atomic layer deposition of Ir on itself. The slab was cut from the crystal at rev-vdW-DF2's lattice (a = 3.859 Å), and is 11.1 Å thick, with its lowest 67% of atoms held. In rev-vdW-DF2's tests of this slab with Cl, CO and an adatom, a finer k-mesh than the energies' moved an energy of adsorption by up to 0.02 eV (1.0%), a wider cell (where the site was the same) by 0.05 eV (2.3%), and more held layers by 0.06 eV (2.9%), where the percentages are of those energies' mean size.", "method": "Plane-wave PAW DFT in our DFT code. rev-vdW-DF2 made the structures and vibrations, from starts that learned potentials proposed, and r²SCAN+rVV10, optB88-vdW and RPBE are single points on those structures. optB88-vdW is close kin to rev-vdW-DF2, so their agreement shows little. RPBE has no dispersion, so it binds large fragments too weakly, to the slab and to each other. A star marks what is adsorbed. Energies are electronic, with no zero-point energy unless they say so. PET-MAD ran with D3 dispersion. The slab is Ir150, with its lowest 100 atoms held, in a cell of 1.61 nm² by 30 Å, with a dipole correction. Its k-mesh is 2×2 shifted for structures and 3×3 shifted for energies, which are extrapolated from a Gaussian smearing of 0.2 eV. Each energy had a search for lower electronic states. rev-vdW-DF2's also tested for a magnet, and the other methods have spin only where it found one. In a bond or a structure the slab's atoms are marked (s) and the layer's (l), and z is from the slab's highest atom under the layer alone. Atoms count as bonded within 1.22 times the sum of their covalent radii plus 0.1 Å, and hollows of different stacking aren't told apart. Wavenumbers are with the slab held still, so by the reduced mass the stretch of a bond to one of its atoms is too low, by up to about half where that atom is much the lighter. The layer is held still too, so the stretch of a heavy atom's bond to one of its light atoms can be several times too low. The layer's copies are spectators, and whatever the equation names is added to them. Every structure has that same count, which stay whole on the slab but are arranged anew, and its energy is taken against the layer alone, as its own search arranged it, which needn't be the lowest way. What is added can squeeze the spectators into the rest of a small cell, which can cost more than on a wide face at this coverage. Only a metal atom that is added, bare or in a complex, may bond to spectators, and not if one of its ligands is their like. Any other bond to one counts as another species, and so as another step. Whether such a layer would form, or last at a process's temperature, isn't tested here.", "the_layer_alone_in_rev-vdW-DF2": {"copies_by_their_bonds": {"C to 1 Ir": 10}}, "known_errors": ["Against 9 binding energies of H, O and small molecules on Ru, Rh and Ir, derived from measurements, the mean absolute error was 0.33 eV (29% of the mean size) in rev-vdW-DF2, 0.49 (43%) in r²SCAN+rVV10, 0.33 (29%) in optB88-vdW and 0.29 (25%) in RPBE. In rev-vdW-DF2, all of them were too strong. RPBE's error is mostly that of NH₃ and two alkanes, which it binds too weakly or not at all. In rev-vdW-DF2, 7 differences between them of over 0.2 eV (0.61 on average) were 25% off, and 100% had the right sign. So rev-vdW-DF2 missed our pass mark (0.2 eV and 25%, with differences under 50% off and 85% right in sign). Trends between faces are barely tested. No measured case had a halogen, a precursor or a large ligand, or was on Mo or a compound.", "In all 26 whole reactions that were checked against tabulated enthalpies (of metal halides, carbonyls and RuO₄), all four methods put the way from the gaseous precursor to the film too far uphill, by a mean 1.6 to 1.9 eV a molecule (47% to 57% of the mean size). Their spread doesn't show this error, and how it's shared among the steps is unknown.", "That check is of clean faces. Among spectators only two values were checked, water's binding among O on Ru and CO's barrier to burning among O on Rh (with 0.44 of a layer, against the measured 0.5), and the mean absolute error was 0.18 eV (20% of the mean size) in rev-vdW-DF2, 0.33 (37%) in r²SCAN+rVV10, 0.18 (21%) in optB88-vdW and 0.27 (30%) in RPBE. These are too few for a pass.", "A lower arrangement may exist. A fragment that is no step's reactant has seldom had such a start.", "Of 161 random states and tops on covered faces, a search twice as long from another seed found one lower by over 0.1 eV for 29 (18%), by 1.12 eV at most, and only a higher one for 25. It found one for 1 of the 2 that had none.", "In 14 random cases with no spin in the narrower cells, VASP's r²SCAN+rVV10 gave the saddles' heights over their two ends within 0.008 eV of this program's on average (1.0% of their mean size), and 0.04 eV at worst."], "search": "The learned potential PET-MAD relaxed 56 starts, and then 32 changes to the lowest. The starts brought the free molecule down onto the layer or into a hole in it, or took its poses from the clean face, so a lower form may lie behind a barrier. Another learned potential relaxed the lowest again. DFT relaxed 3 of the proposed structures.", "reaction": "Ir(hfac)(CO)2(g) → Ir(hfac)(CO)2*", "its_energy_eV": {"covered": {"rev-vdW-DF2": -1.78, "r²SCAN+rVV10": -2.44, "optB88-vdW": -1.8, "RPBE": 1.07, "range": "3.51 eV, 198% of their mean size (0.66 eV without RPBE)", "signs": "differ, but only by RPBE's"}, "clean": {"rev-vdW-DF2": -2.85, "r²SCAN+rVV10": -3.62, "optB88-vdW": -2.84, "RPBE": -0.07}}, "rise_from_the_clean_face_eV": {"rev-vdW-DF2": 1.07, "r²SCAN+rVV10": 1.17, "optB88-vdW": 1.04, "RPBE": 1.14, "range": "0.13 eV, 12% of their mean size (0.13 eV without RPBE)", "signs": "agree"}, "entrance": "PET-MAD pressed the molecule through the layer onto the slab and lifted it off in several ways, and DFT relaxed only the highest point of the lowest one or two, with the height of its centre held and springs that keep its bonds from stretching far, which can raise it. A point whose layer then moved by over 0.8 Å is passed over, so the easiest way in may be lower. It lay 4.8 Å from the slab, and at -0.33 eV against the free molecule in rev-vdW-DF2. So no clear barrier over the gas was seen, but the potential may hide one further in.", "in_rev-vdW-DF2": {"bonded": "Ir to 3 Ir; C to 1 Ir (×2)", "bonded_on_the_clean_face": "Ir to 3 Ir; C to 1 Ir (×4)", "bonds_to_the_slab_Å": {"Ir1–Ir(s)": [2.67, 2.72, 2.72], "C2–Ir(s)": [1.94], "C4–Ir(s)": [1.94]}, "own_bonds_Å": {"Ir1–C2": 2.04, "C2–O3": 1.19, "Ir1–C4": 2.04, "C4–O5": 1.19, "Ir1–O6": 2.08, "O6–C7": 1.28, "C7–C8": 1.4, "C8–C10": 1.39, "Ir1–O11": 2.08, "C10–O11": 1.28, "C10–C12": 1.54, "C12–F13": 1.35, "C12–F14": 1.35, "C12–F15": 1.35, "C7–C16": 1.54, "C16–F17": 1.36, "C16–F18": 1.34, "C16–F19": 1.35}, "bader_charge_e": -0.5, "bader_charges_e": {"Ir1": 0.69, "C2": 0.81, "O3": -1.09, "C4": 0.81, "O5": -1.09, "O6": -1.06, "C7": 0.79, "C8": -0.01, "C10": 0.78, "O11": -1.05, "C12": 1.77, "F13": -0.62, "F14": -0.62, "F15": -0.62, "C16": 1.77, "F17": -0.62, "F18": -0.62, "F19": -0.62}, "work_function_eV": {"the_layer_alone": 4.96, "with_it": 5.07}, "wavenumbers_cm-1": "24 26 32 34 39 70 73 80 96 119 123 144 149 154 180 194 232 240 242 252 261 312 343 387 417 435 458 482 487 488 495 507 509 545 573 578 659 685 718 734 796 814 928 1067 1082 1092 1122 1137 1152 1203 1272 1422 1523 1532 1762 1782 3152", "to_the_nearest_spectators_Å": ["O5–H(l) 2.28", "O3–H(l) 2.35", "O6–H(l) 2.44"], "structure_Å": "Ir1 0.00 0.00 2.17; C2 1.97 0.49 1.98; O3 2.76 0.48 2.87; C4 0.66 -1.92 1.97; O5 1.12 -2.55 2.85; O6 -0.09 1.69 3.39; C7 -0.65 1.73 4.54; C8 -1.45 0.77 5.16; H9 -1.81 0.96 6.16; C10 -1.78 -0.44 4.55; O11 -1.44 -0.86 3.39; C12 -2.63 -1.47 5.33; F13 -3.80 -1.69 4.69; F14 -1.98 -2.64 5.41; F15 -2.92 -1.05 6.58; C16 -0.39 3.05 5.31; F17 -1.41 3.92 5.08; F18 0.75 3.63 4.92; F19 -0.33 2.84 6.64; Ir(s) 0.18 -1.74 0.09; Ir(s) -1.19 0.68 -0.12; Ir(s) 1.60 0.73 0.09; H(l) -0.37 -4.24 2.51; H(l) 3.29 2.75 2.60; H(l) -2.16 2.70 2.58"}, "run_times": ["a search for a fragment's layers with the learned potential PET-MAD (250 atoms): 11,348 s on 16 vCPUs (AMD EPYC).", "anneals by molecular dynamics, and relaxations with a learned potential, and not DFT (190 atoms): 142 s on one shared H100.", "relaxations with a learned potential, and not DFT, 2 runs (190 to 209 atoms): 3 s each on one shared H100.", "rev-vdW-DF2 relaxation of a slab in our DFT code, 7 runs (190 to 209 atoms): 348 to 1,113 s each on 16 vCPUs (AMD EPYC, Intel Xeon).", "a run of our DFT code that needed more memory, 3 runs (190 atoms): 370 to 609 s each on 16 vCPUs (AMD EPYC, Intel Xeon).", "rev-vdW-DF2 single point on a slab in our DFT code, with a search for lower electronic states, 5 runs (190 to 209 atoms): 917 to 2,163 s each on 32 vCPUs (AMD EPYC, Intel Xeon).", "a search for a fragment's poses with the learned potential PET-MAD (169 atoms): 2,943 s on 16 vCPUs (AMD EPYC).", "a search for a fragment's poses among spectators with the learned potential PET-MAD (209 atoms): 3,050 s on 16 vCPUs (AMD EPYC).", "r²SCAN+rVV10 single point on a slab in our DFT code, with a search for lower electronic states, 2 runs (190 atoms): 597 to 2,486 s each on 16 vCPUs (AMD EPYC, Intel Xeon).", "optB88-vdW single point on a slab in our DFT code, with a search for lower electronic states, 2 runs (190 atoms): 308 to 879 s each on 16 vCPUs (Intel Xeon).", "RPBE single point on a slab in our DFT code, with a search for lower electronic states, 2 runs (190 atoms): 218 to 274 s each on 16 vCPUs (AMD EPYC).", "rev-vdW-DF2 single point on a slab in our DFT code, with a search for lower electronic states, 2 runs (190 atoms): 106 to 273 s each on 16 vCPUs (Intel Xeon).", "rev-vdW-DF2 force constants of an adsorbate by finite differences in our DFT code, 4 runs (209 atoms): 1,282 to 3,423 s each on 16 vCPUs (AMD EPYC, Intel Xeon).", "r²SCAN+rVV10 single point on a slab in our DFT code, with a search for lower electronic states, 2 runs (209 atoms): 446 to 473 s each on 32 vCPUs (AMD EPYC).", "optB88-vdW single point on a slab in our DFT code, with a search for lower electronic states, 2 runs (209 atoms): 169 to 175 s each on 32 vCPUs (AMD EPYC).", "RPBE single point on a slab in our DFT code, with a search for lower electronic states, 2 runs (209 atoms): 114 to 331 s each on 32 vCPUs (AMD EPYC, Intel Xeon).", "rev-vdW-DF2 relaxation with a molecule's height held in our DFT code, with the learned potential PET-MAD choosing the steps, 2 runs (209 atoms): 639 to 2,301 s each on 16 vCPUs (AMD EPYC, Intel Xeon)."]}